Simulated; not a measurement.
{"formula": "YOS", "space_group": "Cmce", "property": "spin–orbit splittings at the band edges", "method": {"name": "r²SCAN with spin–orbit coupling", "program": "dft", "known_error": "In our tests on 11 semiconductors with no atom heavier than tellurium, r²SCAN's split-off energies were typically 5% under the measured ones (in Carrier and Wei, arXiv:cond-mat/0403409), while its gaps are usually too narrow, and its spin splittings have had only one test against measurement (Sakano et al., arXiv:1205.3005)."}, "notes": ["The bands, and so the gap, were made self-consistent with spin–orbit coupling, with no atom moved.", "The crystal has an inversion, which with time reversal keeps every level twofold, so no band's spins are split.", "Coordinates of k are in the reciprocal axes of the conventional cell.", "The remaining notes are on the crystal's structure and ground state.", "The gap in r²SCAN is typically 20 to 30% too narrow, by our tests."], "structure": {"cell": {"a": 12.416, "b": 5.668, "c": 5.659}, "sites": [["Y", "8d", 0.1644, 0, 0], ["O", "8e", 0.25, 0.2421, 0.25], ["S", "8f", 0, 0.1301, 0.6307]], "relaxed_in": "r²SCAN", "starting_structure": "a calculated one from the Alexandria database"}, "values": {"r²SCAN_gap_without_the_coupling_eV": 1.53, "r²SCAN_gap_with_the_coupling_eV": 1.53, "valence_top_at": "zone-boundary point k = (1, 0, 0)", "conduction_bottom_at": "near k = (1, 0.24, 0.27)", "valence_spin_splitting_meV": 0, "valence_spin_splitting_coefficient_α_eV_Å": 0, "conduction_spin_splitting_meV": 0, "conduction_spin_splitting_coefficient_α_eV_Å": 0}, "ground_state": {"method": "r²SCAN", "program": "dft", "energy_above_hull_meV_per_atom": 38, "magnetic_order": "none"}, "notes_on_the_results": {"notes": ["Without the coupling, neither edge is a threefold level that lies clear of the other bands, so no split-off energy is given."]}, "run_times": {"this_property": ["r²SCAN+SOC single point with band energies (12 atoms, 48 k-points, with a search for the band edges over many further k-points): 16 s on 16 vCPUs (AMD EPYC)."]}}